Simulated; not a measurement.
{"formula": "CdGa4Sb4S", "space_group": "R3m", "property": "quasiparticle band gap", "method": {"name": "G₀W₀ from r²SCAN, without phonons or spin–orbit coupling, but for the values that name the coupling", "program": "dft", "known_error": "In our tests on 16 semiconductors with heavy atoms, none an oxide, G₀W₀ from r²SCAN missed the measured band gap by 0.2 eV on average without spin–orbit coupling, and by 0.13 with it."}, "notes": ["For the gap with spin–orbit coupling, each band edge is moved as the coupling moves it in r²SCAN.", "The DFT code gives the quasiparticle levels, and our own scripts extrapolate them in plane waves and k-points and interpolate them onto a denser mesh of k-points.", "The remaining notes are on the crystal's structure and ground state.", "The ground state's two gaps alone don't show whether spin–orbit coupling has inverted the bands."], "values": {"band_gap_eV": 0.74, "gap_type": "direct", "valence_top_at": "Γ", "conduction_bottom_at": "Γ", "least_direct_gap_eV": 0.74, "numerical_error_eV": 0.06, "quasiparticle_weight_at_valence_top": 0.75, "quasiparticle_weight_at_conduction_bottom": 0.76, "gap_between_the_same_states_in_r²SCAN_eV": 0.43, "gap_between_the_same_states_with_bare_exchange_eV": 5.0, "band_gap_with_spin_orbit_eV": 0.53, "least_direct_gap_with_spin_orbit_eV": 0.53}, "structure": {"cell": {"a": 4.289, "c": 52.38}, "sites": [["Cd", "3a", 0, 0, 0], ["Ga", "3a", 0, 0, 0.1961], ["Ga", "3a", 0, 0, 0.3946], ["Ga", "3a", 0, 0, 0.5969], ["Ga", "3a", 0, 0, 0.7952], ["Sb", "3a", 0, 0, 0.1455], ["Sb", "3a", 0, 0, 0.5463], ["Sb", "3a", 0, 0, 0.7446], ["Sb", "3a", 0, 0, 0.9471], ["S", "3a", 0, 0, 0.3504]], "relaxed_in": "r²SCAN+rVV10", "starting_structure": "a calculated one, made by putting other elements into a structure from the Materials Project or the Crystallography Open Database and relaxing it with the learned potential PET-OMat"}, "ground_state": {"method": "r²SCAN+rVV10", "program": "dft", "energy_above_hull_meV_per_atom": 8, "band_gap_eV": 0.41, "band_gap_with_spin_orbit_eV": 0.19, "magnetic_order": "none"}, "notes_on_the_results": {"notes": ["G₀W₀ starts from r²SCAN without rVV10, whose gap on this structure is 0.43 eV.", "On 49 k-points, with the screening and the empty bands cut off at 100 eV, G₀W₀'s gap is an unconverged 0.78 eV. Extrapolating the mesh, from 25 and 49 points, changes that by +0.04 eV. Extrapolating the basis, by runs with harder PAW files and cutoffs of up to 260 eV on a coarser mesh, and by a remainder that is fitted to higher cutoffs in small cells, changes it by −0.08 eV. The numerical error is about ±0.06 eV, mostly from the basis.", "With the coupling, r²SCAN's least direct gap is 0.22 eV. Its bands are taken not to be inverted, since the states on the gap's two sides don't exchange their weights on the elements."]}, "run_times": {"this_property": ["G₀W₀@r²SCAN quasiparticle energies with their ground state, 3 runs (10 atoms): from 25 s (25 k-points, 701 bands, 100 eV screening cutoff) to 60 s (49 k-points, 701 bands, 100 eV screening cutoff) on 16 vCPUs (AMD EPYC), summing to 2.4 min.", "G₀W₀@r²SCAN quasiparticle energies with their ground state, 3 runs (10 atoms, 4 k-points): from 24 s (701 bands, 100 eV screening cutoff) to 56 s (1,436 bands, 165 eV screening cutoff) on 4 vCPUs (AMD EPYC), summing to 1.9 min.", "r²SCAN+rVV10 single point with band energies (10 atoms, 100 k-points, bands at 7 k-points): 29 s on 4 vCPUs (AMD EPYC).", "r²SCAN single point, 2 runs (10 atoms): 12 s (49 k-points) and 20 s (169 k-points) on 4 vCPUs (AMD EPYC).", "r²SCAN single point with band energies, 3 runs (10 atoms): from 14 s (100 k-points, bands at 8 k-points) to 33 s (100 k-points, bands at 55 k-points) on 4 vCPUs (AMD EPYC), summing to 73 s.", "r²SCAN+SOC single point with band energies, 2 runs (10 atoms, 64 k-points): 20 s (bands at 8 k-points) and 23 s (with a search for the band edges over many further k-points) on 16 vCPUs (AMD EPYC).", "Together these used 65 vCPU-minutes."]}}